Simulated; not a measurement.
{"formula": "NH2TeF5", "space_group": "P2_1", "property": "electric field gradients and quadrupole couplings", "method": {"name": "r²SCAN+rVV10", "program": "dft", "known_error": "In our tests on 74 crystals, 83 quadrupole couplings of various elements lay typically 10% from the measured ones, and within 25% four times in five, though small ones can be far off."}, "notes": ["The gradients are for atoms at rest. Vzz is the tensor's principal value of largest size. A coupling is the size of eQVzz/h, for the isotope's tabulated quadrupole moment Q (Stone, IAEA, INDC(NDS)-0833, 2021). A site's number counts its element's sites in the structure's order.", "Spin–orbit coupling is left out, which can move the gradients at and beside Te. In our tests it moved some heavy elements' by next to nothing, and Bi's in Bi₂Se₃ by over half.", "Our tests had no ²H, and no ¹⁴N in a molecule. Where water or a CH₃, NH₃ or NH₄ group turns, a measured coupling is an average, and can be far smaller.", "The remaining notes are on the crystal's structure and ground state.", "In a crystal of molecules, the gap in r²SCAN+rVV10 was typically 35 to 45% narrower than by G₀W₀ in our tests."], "values": {"sites": {"N": {"Vzz_1e21_V_per_m2": -8.9, "asymmetry": 0.53, "Vzz_axis": "at 64° to the line to its nearest atom, an H", "isotope": "14N", "quadrupole_coupling_size_MHz": 4.4, "highest_NQR_line_MHz": 3.88}, "H1": {"Vzz_1e21_V_per_m2": 3.44, "asymmetry": 0.14, "isotope": "2H", "quadrupole_coupling_size_MHz": 0.238, "highest_NQR_line_MHz": 0.187}, "H2": {"Vzz_1e21_V_per_m2": 3.45, "asymmetry": 0.14, "isotope": "2H", "quadrupole_coupling_size_MHz": 0.239, "highest_NQR_line_MHz": 0.188}, "Te": {"Vzz_1e21_V_per_m2": -23.2, "asymmetry": 0.27}, "F1": {"Vzz_1e21_V_per_m2": 18.6, "asymmetry": 0.05}, "F2": {"Vzz_1e21_V_per_m2": 20.4, "asymmetry": 0.03}, "F3": {"Vzz_1e21_V_per_m2": 18.8, "asymmetry": 0.09}, "F4": {"Vzz_1e21_V_per_m2": 18.3, "asymmetry": 0.05}, "F5": {"Vzz_1e21_V_per_m2": 18.5, "asymmetry": 0.08}}}, "structure": {"cell": {"a": 5.096, "b": 8.757, "c": 5.104, "beta": 112.17}, "sites": [["N", "2a", 0.2649, 0, 0.5046], ["H", "2a", 0.2958, 0.0255, 0.7091], ["H", "2a", 0.456, 1.0014, 0.4838], ["Te", "2a", 0.0206, 0.1542, 0.2614], ["F", "2a", 0.2083, 0.6551, 0.5278], ["F", "2a", 0.2225, 0.7964, 0.9769], ["F", "2a", 0.2206, 0.51, 0.9776], ["F", "2a", 0.2263, 0.1572, 0.0259], ["F", "2a", 0.2228, 0.3235, 0.46]], "relaxed_in": "r²SCAN+rVV10", "starting_structure": "a measured one from the Crystallography Open Database"}, "ground_state": {"method": "r²SCAN+rVV10", "program": "dft", "energy_above_hull_meV_per_atom": 207, "magnetic_order": "none"}, "notes_on_the_results": {"notes": ["By Löwdin's projections, N's p orbital along the axis of Vzz holds 1.75 electrons, and the two across it 1.30 each on average. These counts move charge from anions to cations, so they compare only between sites with like neighbours, and to about 0.03 electron. In our tests such counts followed large changes of a gradient, but not always those of about 10%.", "The remaining notes are on the crystal's structure and ground state.", "Its volume ends 8% smaller than in the measured structure from which it began. The calculation leaves out thermal and zero-point expansion."]}, "run_times": {"this_property": ["r²SCAN+rVV10 single point with electric field gradients (18 atoms, 180 k-points): 13 s on 16 vCPUs (Intel Xeon).", "r²SCAN+rVV10 single point (18 atoms, 180 k-points): 19 s on 16 vCPUs (Intel Xeon).", "Together these used 8.5 vCPU-minutes."]}}